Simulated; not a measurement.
{"formula": "SrBi2Ta2O9", "space_group": "I4/mmm", "property": "point defect", "of": {"defect": "Bi vacancy"}, "method": {"name": "r²SCAN supercell at one k-point, searched from several starting structures in PBEsol, corrected for its size, and set against HSE06's band edges", "program": "VASP 6.6.1, with our DFT code for the band edges and the permittivity, and pydefect 0.10.1 for the correction", "known_error": "This sort of defect wasn't checked systematically, but donors' levels deeper than 0.1 eV were 0.4 eV from measured ones on average, and anion vacancies' 0.6 eV; formation energies were 0.5 eV off for Schottky and Frenkel pairs, nearly all in halides, and a like calculation of neutral oxygen vacancies was 0.8 eV off."}, "notes": ["Charges from +3 to −3 were calculated, in a supercell of 126 atoms whose images lie 11.7 Å apart. There, at one mean-value k-point, away from Γ, VASP relaxed 42 defect structures with PBEsol, and then, with r²SCAN, the best at each charge that the defect held. A relaxation stops, often at its first step in the second functional, once it is predicted to gain under 4 meV more in the first or 8 meV in the second, and that gain is counted. One that runs out of steps may have up to 50 meV left. The size correction (after Kumagai and Oba) uses a static permittivity taken as 41 to over 200 by axis. In our DFT code's perturbation theory with r²SCAN a polar vibration is imaginary, at 61i cm⁻¹, so the crystal has no static permittivity of its own, and that vibration is taken as real and very soft.", "The band edges are HSE06's, by our DFT code, 3.6 eV apart. Aligned by the mean electrostatic potential, HSE06's valence-band top lies 0.72 eV below r²SCAN's, and its conduction-band bottom 0.24 eV above r²SCAN's, whose gap is 2.62 eV with the supercell's settings. These values leave out spin–orbit coupling, which narrows the ground state's gap by 0.43 eV. Unless it is said below, a deep level stays put while those edges move, so its depth changes by that edge's shift.", "Each charge's spin was chosen at a k-point that splits degenerate levels, and in PBEsol unless another came close there, so a higher one may be the true one. Only the nearest neighbours are listed, so longer bonds may be left out.", "The remaining notes are on the crystal's structure and ground state.", "A real form can lie above another if it is made at high pressure or temperature. DFT can also misrank two forms, as r²SCAN puts rutile above anatase, and hcp Co above bcc.", "With spin–orbit coupling a gap in r²SCAN is usually too narrow, so it needn't be nearer the real one than the gap without."], "caution": "Some of these results are doubtful; see the notes after them.", "structure": {"cell": {"a": 3.905, "c": 24.673}, "sites": [["Sr", "2a", 0, 0, 0], ["Bi", "4e", 0, 0, 0.2005], ["Ta", "4e", 0, 0, 0.4138], ["O", "2b", 0, 0, 0.5], ["O", "4d", 0, 0.5, 0.25], ["O", "4e", 0, 0, 0.3377], ["O", "8g", 0, 0.5, 0.0774]], "relaxed_in": "r²SCAN", "starting_structure": "a calculated one from the Materials Project"}, "values": {"stable_charges": null, "transition_levels": null, "formation_energy_with_fermi_level_at_valence_band_top_eV": null, "formation_energy_with_fermi_level_in_mid_gap_eV": null}, "ground_state": {"method": "r²SCAN", "program": "our DFT code", "energy_above_hull_meV_per_atom": 21, "magnetic_order": "none"}, "notes_on_the_results": {"notes": ["By its imaginary polar vibration the perfect crystal would distort at 0 K, and these numbers are for the undistorted form.", "The defect's levels aren't settled, since the perfect crystal itself gains by the distortion that the defect sets off.", "What follows is what came out all the same, and none of it is settled. Started from the distortion around one of the defect's states, the perfect supercell falls by 1.41 eV in PBEsol, and each state's energy may hold a gain of that kind. As the Fermi level rises through the gap, the defect's charge goes from +3 to +2, then +1, then −3. (+3/+2) lies 0.60 eV above the valence-band top and 2.98 eV below the conduction-band bottom. (+2/+1) lies 1.14 eV above the valence-band top and 2.44 eV below the conduction-band bottom. (+1/−3) lies 1.21 eV above the valence-band top and 2.37 eV below the conduction-band bottom. It takes more than one electron at once (negative U), and there the charge 0 lies 0.37 eV higher, −1 lies 0.79 eV higher and −2 lies 0.78 eV higher with its hole self-trapped (and its self-interaction taken out).", "At a charge of −3, its 4 nearest O (at first 2.30 Å away) move about 0.15 Å outwards. At a charge of +1, with two unpaired electrons and 97% of the atoms' spin on two O, one O atom nearby moves 1.2 Å towards the site, and then has 1 O at 1.22 Å, while one other O atom moves 1.2 Å towards the site. At a charge of +2, with one unpaired electron and 75% of the atoms' spin on two O, one O atom nearby moves 2.0 Å, and then has 2 O at 1.32 to 1.40 Å. At a charge of +3, one O atom nearby moves 2.3 Å, into the empty site, and then has 2 O at 1.39 to 1.46 Å, while one other O atom moves 1.6 Å towards the site, and 4 atoms have between them formed 3 O–O bonds of 1.39 to 1.46 Å.", "At a charge of −1 it can rearrange, but the best such structure that was found misses being stable by 0.79 eV where it comes nearest: one O atom nearby moves 1.2 Å, and then has 1 O at 1.47 Å.", "Formation energy, not settled: 1.17 eV with the Fermi level in mid-gap (−0.03 eV at the valence-band top and −4.20 eV at the conduction-band bottom), under the conditions of growth that favour the defect most, with a chemical potential, counted from the element at 0 K, of −1.60 eV for Bi, in equilibrium with O₂ gas at 1000 K and 1 bar, solid Bi₄Ta₂O₁₁ from the Materials Project, solid Sr₂Ta₂O₇ from the Materials Project and solid SrTa₂O₆ from the Materials Project. Under the conditions that favour it least, it costs 1.60 eV more. Where the energy is below zero, the defect would form until it had moved the Fermi level. These energies put the crystal 3 meV per atom above its competing phases of other formulas, which is within the functional's error, so it is taken as level with them, which narrows the chemical potentials' range or fixes them.", "At a charge of +1 the defect can capture an electron from the conduction-band bottom, which frees 2.00 eV. Its luminescence isn't settled, since its levels aren't, so these numbers are only for information. The atoms then move, by 20.6 amu^½ Å in mass-weighted distance, and give 2.05 eV to phonons, which is more than that, so it gives off no light. Of that relaxation, 0.24 eV is the correction for the cell's size, mostly for the ions' polarisation beyond it. The motion and its forces are only those within the cell. By the forces that set off that motion, the phonons' mean energy is 54 meV, and so the Huang–Rhys factor is 38. The two states' parabolas cross 0.00 eV up, which is the classical barrier to capture without light. Any error in HSE06's gap passes into these energies. This capture is at the level (+1/0), 1.58 eV above the valence-band top and 2.00 eV below the conduction-band bottom. That isn't among the levels above, since the state at a charge of 0 misses being stable by 0.37 eV where it comes nearest. In that state, with one unpaired electron and 90% of the atoms' spin on two O, one O atom nearby moves 1.4 Å, and then has 1 O at 1.33 Å.", "At a charge of +3 at least one starting structure didn't settle, or rearranged the whole cell, and is left out. At a charge of −1 or above, the vacancy's holes can bond the anions around it in many ways. So further starting structures brought those anions together, or moved one towards the empty site. The most promising new structures, if any, were also relaxed in r²SCAN, and count where it finds them clearly lower. A still lower one isn't ruled out.", "The remaining notes are on the crystal's structure and ground state.", "The crystal lies 21 meV per atom above another structure of this formula, a measured one (COD 1525918) in space group Cmc2_1.", "Without spin–orbit coupling, a wide gap in r²SCAN of an oxide of Bi is typically within about 10% of the measured edge of absorption."]}, "run_times": {"this_property": ["Our DFT code, r²SCAN single point (14 atoms, 200 k-points): 12 s on 4 vCPUs (Intel Xeon Platinum 8488C).", "Our DFT code, HSE06 single point with band energies (14 atoms, 49 k-points, bands at 5 k-points): 60 s on 16 vCPUs (AMD EPYC).", "Our DFT code, r²SCAN single point with band energies (14 atoms, 144 k-points, bands at 4 k-points): 6 s on 4 vCPUs (AMD EPYC).", "Our DFT code, r²SCAN DFPT Γ-point phonons, permittivity and Born charges with their ground state (14 atoms, 49 k-points, further k-points of its own for the field's response): 21 s on 16 vCPUs (AMD EPYC).", "pydefect, finite-size charge corrections, 58 runs: 2 to 22 s each on 4 vCPUs, summing to 4.1 min.", "Its runs, timed or not, include those on the perfect crystal, and any on an element, but not those behind its hull of competing phases."]}}